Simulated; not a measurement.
{"formula": "LaFeAsO", "space_group": "P4/nmm", "property": "surface energy and band edges", "of": {"face": "(1 0 2)", "termination": "FeO, with As at 0.57 Å beneath it as cut"}, "method": {"name": "r²SCAN on a slab, with HSE06 for the band edges that are marked so", "program": "The DFT code, and the DFT code, with its own PAW data, for the crystal's HSE06 gap without symmetry, and for the change in its valence band's top from a run with symmetry", "known_error": "Magnets with a gap are untested, and on ten faces of other crystals ionisation energies were on average 0.8 eV too low in r²SCAN and 0.4 eV off in HSE06, and up to 1.7 and 1.1 too low."}, "notes": ["The slab was started in the crystal's magnetic order, and no other was tried at the face.", "The band edges are the crystal's own, and leave out the face's states in the gap.", "The moments are sizes, for each element's outermost atoms, however deep those lie. Each is within a sphere whose radius is about 0.4 of its atom's shortest bond, so a change in that bond at the face changes the value by that alone.", "The cut breaks 8.2 La–As (3.38 to 3.44 Å), 4.1 Fe–As (2.45 Å) and 4.1 La–O (2.37 Å) bonds per nm², besides 4.1 Fe–Fe (2.84 to 2.90 Å) contacts, for the two new faces together.", "The slab's atoms weren't shaken in DFT, so any distortion that orders the orbitals at the face may have been missed. In our tests with a U on six faces whose ions have a choice of orbitals, shaking lowered two surface energies, by 12 and 23%.", "The slab is bare and stoichiometric. A learned potential (PET-OMat) chose its cut and starting positions, from which r²SCAN relaxed it, with its middle held. A reconstruction may have been missed.", "The remaining notes are on the crystal's structure and ground state.", "In square sheets of Fe in tetrahedra, r²SCAN gives moments that are too large, and often a gap. Real crystals with such sheets are mostly metals, with smaller moments or, as in FeSe and LiFeAs, no magnetic order.", "r²SCAN can choose the wrong magnetic order, or give one to a crystal that really has none."], "caution": "Some of these results are doubtful; see the notes after them.", "values": {"surface_energy_J_per_m2": 0.82, "ionisation_energy_eV": 3.58, "electron_affinity_eV": 3.17, "ionisation_energy_hse06_eV": 4.25, "electron_affinity_hse06_eV": 2.94, "gap_at_face_eV": 0.3, "empty_surface_states_below_conduction_bottom_eV": 0.1, "tensile_surface_stress_averaged_over_directions_N_per_m": 0.9, "outer_atoms_move_out_from_slab_middle_A": {"O": -0.03, "Fe": {"least": -0.54, "greatest": -0.38}}, "moment_within_spheres_of_topmost_atoms_μB": {"Fe": 2.9}, "their_moment_within_spheres_in_the_crystal_μB": {"Fe": 2.91}}, "structure": {"origin_choice": 2, "cell": {"a": 4.06, "c": 8.882}, "sites": [["La", "2c", 0.25, 0.25, 0.3616], ["Fe", "2a", 0.75, 0.25, 0], ["As", "2c", 0.25, 0.25, 0.8454], ["O", "2b", 0.75, 0.25, 0.5]], "relaxed_in": "r²SCAN", "starting_structure": "a measured one from the Crystallography Open Database", "slab": {"atoms": 96, "thickness_A": 18.0, "surface_cell": {"a": 8.12, "b": 12.64, "gamma": 72.1}}}, "ground_state": {"method": "r²SCAN", "program": "dft", "energy_above_hull_meV_per_atom": 0, "magnetic_order": "antiferromagnetic"}, "notes_on_the_results": {"notes": ["The band edges in HSE06 rest on its gap for the crystal, of 1.31 eV. For the crystal, HSE06 was run without symmetry, from five starts, in each of which it was first converged with the atoms moved at random by about 0.03 Å in each coordinate. Three of them reached the state that is given. That state lies 0.56 meV per atom below the one that HSE06 reaches from the usual start, with symmetry, on the same structure. Another start ended 0.46 meV per atom above the given state, with a gap on the k-mesh that is 0.09 eV narrower. Further starts, or a larger cell, might reach a lower state. The structure wasn't relaxed in HSE06's state, and any distortion would change the gap. If that state has less symmetry than the structure, an edge may lie at only some of the k-points that the structure makes equivalent.", "In HSE06 the crystal and the slab may have their open shells in different states, so its band edges are less sure.", "The remaining notes are on the crystal's structure and ground state.", "In its magnetic order, a distortion strains the crystal by up to 1.1%, which is averaged out in the structure that is given."]}, "run_times": {"this_property": ["The learned potential PET-OMat, first guess at the structure, which DFT may not use (16 atoms): 10 s on 4 vCPUs (AMD EPYC).", "The learned potential PET-OMat, screening and relaxations of candidate slabs, 3 runs (at most 96 atoms): from 93 s (1 face) to 4.4 min (13 faces) on 16 vCPUs (AMD EPYC), summing to 7.9 min.", "r²SCAN relaxation in a fixed cell, 4 runs (spin-polarised, cell with vacuum): from 2.6 min (96 atoms, 6 k-points, 6 steps) to 6.6 min (96 atoms, 4 k-points, 9 steps) on 16 vCPUs, summing to 19 min.", "r²SCAN relaxation in a fixed cell, 2 runs (160 atoms, 4 k-points, spin-polarised, cell with vacuum): 10 min (6 steps) and 12 min (7 steps) on 32 vCPUs (Intel Xeon).", "r²SCAN single point, 11 runs (spin-polarised): from 23 s (32 atoms, 81 k-points) to 12 min (96 atoms, 10 k-points, cell with vacuum) on 16 vCPUs, summing to 33 min.", "r²SCAN single point, 4 runs (160 atoms, spin-polarised, cell with vacuum): from 19 min (9 k-points) to 22 min (10 k-points) on 32 vCPUs, summing to 83 min.", "r²SCAN single point with band energies (96 atoms, 12 k-points, bands at 17 k-points, spin-polarised, cell with vacuum): 5.0 min on 16 vCPUs (AMD EPYC).", "r²SCAN single point with band energies, 2 runs (16 atoms, bands at 1 k-point, spin-polarised): 17 s (32 k-points) and 22 s (64 k-points) on 4 vCPUs (Intel Xeon).", "r²SCAN single point with band energies, 2 runs (160 atoms, spin-polarised, cell with vacuum): 24 min (10 k-points, bands at 13 k-points) and 24 min (9 k-points, bands at 14 k-points) on 32 vCPUs (Intel Xeon).", "HSE06 single point with band energies (16 atoms, 32 k-points, bands at 3 k-points, spin-polarised): 65 s on 16 vCPUs (Intel Xeon).", "HSE06 single point (64 atoms, 4 k-points, spin-polarised, cell with vacuum): 7.8 min on 16 vCPUs (AMD EPYC).", "HSE06 single point, 2 runs (96 atoms, spin-polarised, cell with vacuum): 19 min (4 k-points) and 25 min (3 k-points) on 32 vCPUs (Intel Xeon).", "HSE06 single point with band energies (16 atoms, 32 k-points, spin-polarised, from the usual start, bands at 3 k-points): 95 s on 16 vCPUs (Intel Xeon).", "HSE06 search for a lower state (16 atoms, 32 k-points, spin-polarised, without symmetry, with all 5 starts and their SCFs on moved atoms, bands at 7 k-points): 51 min on 16 vCPUs (Intel Xeon).", "Together these used 140 vCPU-hours.", "These runs were for 3 cuts of its faces together."]}}